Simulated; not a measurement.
{"title": "an adsorbed Ru atom taking Cl from the terrace, and leaving as RuCl, on Ru(10-10) with 1 Cl on the cell's terrace", "sort": "a metal adatom's uptake of a ligand, and its desorption", "process": "chemical etching, by neutral molecules or atoms in a vacuum, with no ions, light or solvent", "equation": "*Ru + *Cl → RuCl(g)", "notation": "A star marks an atom or group that is bound to the metal, and (g) one molecule in the gas. The adatom is written with every ligand that touches it, whether or not that also touches the terrace.", "surface": "Ru(10-10), with one Ru adatom as *Ru, and 1 further Cl on the terrace in each cell (1.1 per nm²). A learned potential relaxed 204 arrangements, and DFT 3 of the lowest that have just those ligands on the adatom, a further Cl near it and a whole terrace. The lowest that kept those ligands and the terrace in DFT is used, and another form may be lower.", "series": [{"series": "A metal's adatom takes a ligand from the terrace and desorbs (the element that it takes: Cl; the atoms of that element that it already has: 0; its other ligands, which are O atoms: 0; the atoms of that element on the cell's terrace: 1)", "what_changes": "the metal and its face", "here": "Ru on Ru(10-10)"}, {"series": "A metal's adatom takes a ligand from the terrace and desorbs (the metal and its face: Ru on Ru(10-10); the atoms of that element that it already has: 0; its other ligands, which are O atoms: 0; the atoms of that element on the cell's terrace: 1)", "what_changes": "the element that it takes", "here": "Cl"}, {"series": "A metal's adatom takes a ligand from the terrace and desorbs (the metal and its face: Ru on Ru(10-10); the element that it takes: Cl; its other ligands, which are O atoms: 0; the atoms of that element on the cell's terrace: 1)", "what_changes": "the atoms of that element that it already has", "here": 0}, {"series": "A metal's adatom takes a ligand from the terrace and desorbs (the metal and its face: Ru on Ru(10-10); the element that it takes: Cl; the atoms of that element that it already has: 0; the atoms of that element on the cell's terrace: 1)", "what_changes": "its other ligands, which are O atoms", "here": 0}], "method": {"slab": "The slab was cut from the bulk crystal, with 8 atomic layers. The lowest 4 are held at the bulk's places. For this record DFT relaxed all but the 32 held atoms of the slab's 66 (Ru₆₅Cl), in a periodic cell of 10.79 by 10.07 Å at 122° (0.92 nm²) that is 22.5 Å high.", "dft": "Plane-wave PAW DFT, with a cutoff of 510 eV (around which the plane waves fade out), a 3×3 mesh of k-points centred on Γ, Gaussian smearing of 0.2 eV and a dipole correction. Each gas is one molecule in a box, at the same cutoff. Structures were converged on r²SCAN+rVV10's own forces, to 0.03 eV/Å unless a doubt says otherwise, by our optimiser, in which a learned potential only chooses the next point. Each energy is then a single point with a search for lower electronic states, magnetic ones included.", "search": "Paths were searched with the potential PET-MAD (PET-MAD-S 1.6, learned from r²SCAN without spin), with D3(BJ) added. From 2 choices of reacting atoms it relaxed 101 poses with the bonds half made, tried to climb from 16 of them to saddles, and drove the bonds from 10 other starts, and found 10 paths, repeats included. The choices were of these sorts: with Cl pulled along the terrace; with Cl pulled off the terrace. 4 of the lowest paths were then tried in DFT. Each saddle has a negative curvature in DFT, and was followed down on both sides. A lower path, or another reaction altogether, may exist. Beside those counts, a second search from 35 new starts, with another learned potential, offered DFT two further paths. DFT's choice at that stage came from it. The path from those searches leaves out a move of over 1 Å on the terrace. So a learned potential tried 98 hops, turns and uptakes, in search of a whole route, with any minima that the terrace's symmetry or an exchange of like atoms relates taken as one. DFT sized 3 routes, by a few steps of relaxation at new minima, and across the proposed modes of new saddles. The record gives the best that DFT then followed, with each saddle converged and followed down on both sides. ", "zero_point_terms": "They are harmonic, from the vibrations of 8 atoms at and around the reacting bonds, with all the others held.", "warnings": "The optimiser's points go through the program's interface for dynamics, which can warn of a trajectory's energy whenever the search jumps to an unrelated structure. A real change of electronic state at a given structure shows against its single point, and is then listed as a doubt."}, "known_errors": ["This sort of step hasn't been checked against measurements. In a related check of 14 measured bonds of H, O, Cl and I atoms to metals, r²SCAN+rVV10 overbound by a mean 12% (28% in the four with a halogen), where RPBE erred by 5%.", "In 25 such steps whose site and path were searched again, from other seeds and harder, the barrier moved by a mean 0.09 eV (16%). It fell by 0.1 to 0.2 eV in four, and rose by 0.1 to 0.5 eV in six. ", "Energies are electronic ones, extrapolated to no smearing, with no zero-point, thermal or entropy terms and no spin–orbit coupling. They hold for this slab and coverage, and the slab's size wasn't varied for this case.", "The adatom stands for one that a step edge, an ion or earlier etching has supplied, and the cost of making it isn't included. Real metals often etch through a thicker reacted layer, or as dimers and trimers, which weren't calculated."], "doubts": ["The leaving molecule has an open shell, for which semilocal DFT without spin–orbit coupling is less sure. That bears only on the energies to the gas.", "Some of these results are doubtful; see the notes after them."], "reacting_bonds": {"mechanism_searched": "The adatom binds one more Cl, which may also stay bound to the terrace. The path ends at the adsorbed RuCl, if that has a minimum, and the desorption is then given only as an energy.", "bonds_to_form": ["Ru65–Cl66"], "bonds_free_to_break_or_stay": ["Ru57–Cl66", "Ru59–Cl66"]}, "outcome": "One saddle was found on the path. The step's largest rise is from the path's end to the products apart. The barrier's saddle is that of the approach across the terrace, with the new bond's atoms still 3.5 Å apart. At the path's end the new ligand is on 2 terrace atoms.", "values": [{"quantity": "barrier", "definition": "The energy of the saddle less that of the surface before the step.", "eV": {"r²SCAN+rVV10": 0.44, "rev-vdW-DF2": 0.43, "RPBE": 0.37}, "agreement": "The slab's 2 methods with dispersion span 0.01 eV, or 2% of r²SCAN+rVV10's value.", "zero_point_term_to_add_eV": {"r²SCAN+rVV10": -0.01}}, {"quantity": "reverse barrier", "definition": "The energy of the saddle less that of the path's end.", "eV": {"r²SCAN+rVV10": 0.51, "rev-vdW-DF2": 0.45, "RPBE": 0.33}, "agreement": "The slab's 2 methods with dispersion span 0.06 eV, or 12% of r²SCAN+rVV10's value.", "zero_point_term_to_add_eV": {"r²SCAN+rVV10": -0.01}}, {"quantity": "largest rise", "definition": "Each method's own largest rise from one state to a later one, between the reactants and the products, among the states that it calculated. In r²SCAN+rVV10 it's from the path's end to the products apart.", "eV": {"r²SCAN+rVV10": 6.3, "rev-vdW-DF2": 6.65, "RPBE": 5.31}, "agreement": "The slab's 2 methods with dispersion span 0.35 eV, or 6% of r²SCAN+rVV10's value.", "zero_point_term_to_add_eV": {"r²SCAN+rVV10": -0.04}}, {"quantity": "reaction energy", "definition": "The energy of the products apart less that of the surface before the step. It's negative where the step releases energy. The surface after was relaxed from an earlier path's end, and may not be in its lowest form.", "eV": {"r²SCAN+rVV10": 6.22, "rev-vdW-DF2": 6.63, "RPBE": 5.31}, "agreement": "The slab's 2 methods with dispersion agree on the sign, and span 0.41 eV, or 7% of r²SCAN+rVV10's value. RPBE, without dispersion, has the same sign as r²SCAN+rVV10.", "zero_point_term_to_add_eV": {"r²SCAN+rVV10": -0.04}}, {"quantity": "reaction energy before anything leaves", "definition": "The energy of the path's end less that of the surface before the step. The path's end may not be the adsorbed product's lowest form.", "eV": {"r²SCAN+rVV10": -0.08, "rev-vdW-DF2": -0.01, "RPBE": 0.04}, "zero_point_term_to_add_eV": {"r²SCAN+rVV10": 0.0}}, {"quantity": "desorption energy of what leaves", "definition": "The energy of the products apart less that of the path's end. It includes the surface's relaxation afterwards, and no barrier to it was searched for. The path's end may not be the adsorbed product's lowest form.", "eV": {"r²SCAN+rVV10": 6.3, "rev-vdW-DF2": 6.65, "RPBE": 5.27}, "agreement": "The slab's 2 methods with dispersion agree on the sign, and span 0.35 eV, or 6% of r²SCAN+rVV10's value. RPBE, without dispersion, has the same sign as r²SCAN+rVV10.", "zero_point_term_to_add_eV": {"r²SCAN+rVV10": -0.04}}], "rate_constants": {"about": "log₁₀ of rates in s⁻¹ over one saddle at one site, by harmonic transition-state theory. Each takes its method's energies, and r²SCAN+rVV10's quantum vibrations of the atoms that the zero-point terms cover, with those under 50 cm⁻¹ raised to that. The spread is that of the methods with dispersion. It isn't the whole error, since tunnelling, other paths, anharmonic motion and the other atoms' entropy are left out. None is given where a barrier is too low for the theory, or from a molecule that the method binds by under 3kT. They haven't been checked against measurements, and aren't rates of growth or etching.", "tables": [{"of": "From the surface before the step over the saddle. The products lie above this saddle, so the whole step can be far slower.", "rates": [{"celsius": 25, "log10_per_second": {"r²SCAN+rVV10": 5.3, "rev-vdW-DF2": 5.4, "RPBE": 6.4}, "spread_in_decades": 0.1}, {"celsius": 250, "log10_per_second": {"r²SCAN+rVV10": 8.5, "rev-vdW-DF2": 8.5, "RPBE": 9.1}, "spread_in_decades": 0.0}, {"celsius": 600, "log10_per_second": {"r²SCAN+rVV10": 10.2, "rev-vdW-DF2": 10.2, "RPBE": 10.6}, "spread_in_decades": 0.0}]}, {"of": "Backwards from the path's end over the saddle.", "rates": [{"celsius": 25, "log10_per_second": {"r²SCAN+rVV10": 4.3, "rev-vdW-DF2": 5.5, "RPBE": 7.4}, "spread_in_decades": 1.2}, {"celsius": 250, "log10_per_second": {"r²SCAN+rVV10": 8.1, "rev-vdW-DF2": 8.7, "RPBE": 9.8}, "spread_in_decades": 0.6}, {"celsius": 600, "log10_per_second": {"r²SCAN+rVV10": 10.0, "rev-vdW-DF2": 10.4, "RPBE": 11.1}, "spread_in_decades": 0.4}]}]}, "notes": ["A separate search found no form of the adsorbed product that lies more than 0.05 eV below the path's end in r²SCAN+rVV10.", "In rev-vdW-DF2 the atoms' moments differ much from r²SCAN+rVV10's in the surface before the step, the surface after the step, the saddle and the path's end.", "In RPBE the atoms' moments differ much from r²SCAN+rVV10's in the surface before the step, the surface after the step, the saddle and the path's end."], "states": {"about": "All of these are r²SCAN+rVV10's, unless a key names another method. An atom's number is its place in the cell, and a bonded neighbour is any atom within about 1.3 times the sum of the covalent radii, which at a saddle can be a mere contact. Energies count from the surface before the step, with any arriving gas far away. An imaginary wavenumber is from DFT's curvature along a direction that the optimiser's model gave, so its size is a lower limit. Atoms' moments are Hirshfeld's. Where a molecule has no bound empty level, its LUMO is a state of its box. A d band's centre is taken from 10 eV below the Fermi level to 5 eV above. The dipole is the whole cell's, and is positive where its positive end is on top.", "in_order": [{"state": "the surface before the step", "is": "a minimum", "energy_eV": 0.0, "lengths_Å": {"Ru65–Cl66": 4.64, "Ru57–Cl66": 2.4, "Ru59–Cl66": 2.4}, "bonded_neighbours_Å": {"Ru57": "Cl66 2.40, 8 Ru at 2.61 to 2.74", "Ru59": "Cl66 2.40, 8 Ru at 2.60 to 2.74", "Ru65": "Ru60 2.51, Ru53 2.52, Ru55 2.52, Ru61 2.54", "Cl66": "Ru57 2.40, Ru59 2.40"}, "bader_charges_e": {"Ru57": 0.13, "Ru59": 0.14, "Ru65": 0.02, "Cl66": -0.5}, "moments_muB": {"cell": -0.06, "Ru57": -0.49, "Ru59": 0.49, "Ru65": -1.46, "Cl66": 0.0}, "work_function_eV": 4.71, "d_band_centres_from_the_fermi_level_eV": {"Ru57": -1.78, "Ru59": -1.75, "Ru65": -1.47}, "cell's_moment_by_method_muB": {"r²SCAN+rVV10": 0.1, "rev-vdW-DF2": 0.0, "RPBE": 0.0}, "dipole_e_Å": 0.08}, {"state": "the path's start", "is": "a minimum", "energy_eV": 0.0, "lengths_Å": {"Ru65–Cl66": 4.64, "Ru57–Cl66": 2.4, "Ru59–Cl66": 2.4}}, {"state": "the saddle", "is": "a saddle", "energy_eV": 0.44, "lengths_Å": {"Ru65–Cl66": 3.45, "Ru57–Cl66": 3.36, "Ru59–Cl66": 2.29}, "angles_deg": {"Ru57–Cl66–Ru65": 120, "Ru59–Cl66–Ru65": 76}, "imaginary_wavenumber_per_cm": 83, "bonded_neighbours_Å": {"Ru57": "8 Ru at 2.58 to 2.70", "Ru59": "Cl66 2.29, 8 Ru at 2.58 to 2.74", "Ru65": "Ru53 2.49, Ru60 2.51, Ru61 2.55, Ru55 2.56", "Cl66": "Ru59 2.29"}, "bader_charges_e": {"Ru57": 0.01, "Ru59": 0.18, "Ru65": 0.09, "Cl66": -0.53}, "moments_muB": {"cell": 0.58, "Ru57": 0.52, "Ru59": -0.35, "Ru65": 1.5, "Cl66": -0.03}, "work_function_eV": 4.87, "dipole_e_Å": 0.01}, {"state": "the path's end", "is": "a minimum", "energy_eV": -0.08, "lengths_Å": {"Ru65–Cl66": 2.51, "Ru57–Cl66": 4.66, "Ru59–Cl66": 2.56}, "bonded_neighbours_Å": {"Ru57": "8 Ru at 2.58 to 2.71", "Ru59": "Cl66 2.56, 8 Ru at 2.62 to 2.71", "Ru65": "Ru60 2.48, Ru55 2.51, Ru53 2.53, Ru61 2.60, Cl66 2.51", "Cl66": "Ru61 2.48, Ru65 2.51, Ru59 2.56"}, "bader_charges_e": {"Ru57": -0.04, "Ru59": 0.09, "Ru65": 0.17, "Cl66": -0.52}, "moments_muB": {"cell": -0.12, "Ru57": 0.59, "Ru59": -0.53, "Ru65": 1.34, "Cl66": 0.02}, "work_function_eV": 4.68, "dipole_e_Å": 0.1, "other_bonds_since_the_reactants": "Ru61–Cl66 formed"}, {"state": "the surface after the step", "is": "a minimum", "bonded_neighbours_Å": {"Ru57": "8 Ru at 2.60 to 2.70", "Ru59": "8 Ru at 2.60 to 2.70"}, "bader_charges_e": {"Ru57": -0.05, "Ru59": -0.05}, "moments_muB": {"cell": 0.0, "Ru57": 0.77, "Ru59": -0.77}, "work_function_eV": 4.86, "cell's_moment_by_method_muB": {"r²SCAN+rVV10": 0.0, "rev-vdW-DF2": 0.0, "RPBE": 0.0}, "dipole_e_Å": 0.01}, {"state": "the leaving gas", "is": "a molecule of RuCl", "lengths_Å": {"Ru65–Cl66": 2.21}, "bonded_neighbours_Å": {"Ru65": "Cl66 2.21", "Cl66": "Ru65 2.21"}, "bader_charges_e": {"Ru65": 0.5, "Cl66": -0.5}, "moments_muB": {"molecule": 3.0, "Ru65": 2.8, "Cl66": 0.2}, "homo_lumo_gap_eV": {"r²SCAN+rVV10": 1.26}}]}, "structures": {"about": "Positions in Å of the reacting groups and the atoms that hold them, with the vacuum along +z. The minima and saddles are r²SCAN+rVV10's. The slab is periodic in its plane, so two bonded atoms may be printed a cell apart.", "the path's start": "Ru53 -1.37 5.33 13.01; Ru55 1.37 5.31 13.01; Ru57 -5.38 7.44 13.74; Ru59 -2.71 7.45 13.78; Ru60 0.00 3.22 13.71; Ru61 0.02 7.42 13.73; Ru65 0.00 5.30 15.12; Cl66 -4.08 7.43 15.75", "the saddle": "Ru53 -1.37 5.33 12.99; Ru55 1.37 5.31 13.03; Ru57 -5.40 7.43 13.70; Ru59 -2.71 7.49 13.78; Ru60 -0.01 3.22 13.72; Ru61 0.03 7.42 13.72; Ru65 -0.09 5.29 15.13; Cl66 -2.99 6.95 15.99", "the path's end": "Ru53 -1.36 5.30 13.00; Ru55 1.36 5.32 13.02; Ru57 -5.40 7.44 13.69; Ru59 -2.70 7.45 13.74; Ru60 0.01 3.19 13.71; Ru61 0.00 7.42 13.75; Ru65 0.00 5.22 15.13; Cl66 -1.28 7.25 15.86"}, "notes_on_the_results": {"doubts": ["In r²SCAN+rVV10 this slab is slightly lower with weak magnetic moments, which are probably an artefact of the functional.", "The single point of the saddle has a force of 0.12 eV/Å, where the run that made its structure had 0.02.", "The program warned of the electronic state or energy of the saddle (changed order).", "The single point of the path's end has a force of 0.13 eV/Å, where the run that made its structure had 0.02.", "The program warned of the electronic state or energy of the path's end (changed order, unconfirmed state)."]}, "run_times": ["search for an adatom's site with the learned potential PET-MAD and D3(BJ), 2 runs (66 atoms): 235 to 658 s each on 16 vCPUs (AMD EPYC, Intel Xeon).", "r²SCAN+rVV10 relaxation, with the learned potential PET-MAD choosing the steps, 13 runs (64 to 66 atoms): 127 to 1,514 s each on 16 vCPUs (AMD EPYC, AMD EPYC 9755, Intel Xeon, Intel Xeon 6975P-C).", "r²SCAN+rVV10 single point, with a search for lower electronic states, 26 runs (64 to 66 atoms): 936 to 6,334 s each on 16 vCPUs (AMD EPYC, AMD EPYC 9755, Intel Xeon, Intel Xeon 6975P-C).", "r²SCAN+rVV10 relaxations of a molecule in the DFT code, from several shapes and spins (2 atoms): 1,347 s on 8 vCPUs (AMD EPYC).", "search for the step's paths with the learned potential PET-MAD and D3(BJ), 2 runs (66 atoms): 397 to 1,022 s each on 16 vCPUs (Intel Xeon).", "starts for a second search with the learned potential PET-MAD and D3(BJ), 2 runs (66 atoms): 251 to 253 s each on 8 vCPUs (AMD EPYC).", "searches for saddles and their ends with a learned potential, and not DFT, 7 runs (66 atoms): 1 to 25 s each on one shared H100.", "single points on a second search's paths with the learned potential PET-MAD and D3(BJ), 2 runs (66 atoms): 27 to 37 s each on 4 vCPUs (AMD EPYC).", "r²SCAN+rVV10 search for saddles and their ends in the DFT code, with the learned potential PET-MAD choosing the steps, 5 runs (66 atoms): 3,912 to 8,774 s each on 16 vCPUs (AMD EPYC, AMD EPYC 9755, Intel Xeon, Intel Xeon 6975P-C).", "r²SCAN+rVV10 relaxation of a molecule in the DFT code, with the learned potential PET-MAD choosing the steps, 3 runs (2 atoms): 103 to 129 s each on 8 vCPUs (AMD EPYC, AMD EPYC 9755).", "r²SCAN+rVV10 single point of a molecule in the DFT code, with a search for lower electronic states, 3 runs (2 atoms): 92 to 128 s each on 8 vCPUs (AMD EPYC, AMD EPYC 9755).", "rev-vdW-DF2 single point of a molecule in the DFT code, with a search for lower electronic states, 2 runs (2 atoms): 171 to 290 s each on 8 vCPUs (AMD EPYC, AMD EPYC 9755).", "RPBE single point of a molecule in the DFT code, with a search for lower electronic states, 2 runs (2 atoms): 41 to 46 s each on 8 vCPUs (AMD EPYC, AMD EPYC 9755).", "rev-vdW-DF2 single point, with a search for lower electronic states, 2 runs (66 atoms): 370 to 481 s each on 16 vCPUs (AMD EPYC 9755, Intel Xeon).", "RPBE single point, with a search for lower electronic states, 2 runs (66 atoms): 234 to 458 s each on 16 vCPUs (AMD EPYC, Intel Xeon 6975P-C).", "rev-vdW-DF2 single points on 3 structures in the DFT code, with a search for lower electronic states, 2 runs (66 atoms): 839 to 1,457 s each on 16 vCPUs (AMD EPYC, AMD EPYC 9755).", "RPBE single points on 3 structures in the DFT code, with a search for lower electronic states, 2 runs (66 atoms): 1,437 to 1,666 s each on 16 vCPUs (Intel Xeon, Intel Xeon 6975P-C).", "r²SCAN+rVV10 force constants by finite differences in the DFT code, 9 runs (64 to 66 atoms): 2,402 to 5,359 s each on 16 vCPUs (AMD EPYC, AMD EPYC 9755, Intel Xeon, Intel Xeon 6975P-C).", "r²SCAN+rVV10 force constants by finite differences in the DFT code, 2 runs (2 atoms): 180 to 260 s each on 8 vCPUs (AMD EPYC, AMD EPYC 9755).", "relaxations with a learned potential, and not DFT (66 atoms): 1 s on one shared H100.", "r²SCAN+rVV10 rough relaxation of a proposed saddle across its mode in the DFT code, with the learned potential PET-MAD choosing the steps, 5 runs (66 atoms): 1,226 to 1,665 s each on 16 vCPUs (AMD EPYC 9755).", "r²SCAN+rVV10 rough relaxation of a proposed minimum in the DFT code, with the learned potential PET-MAD choosing the steps, 2 runs (66 atoms): 1,178 to 1,596 s each on 16 vCPUs (AMD EPYC 9755).", "rev-vdW-DF2 single points on 2 structures in the DFT code, with a search for lower electronic states (66 atoms): 997 s on 16 vCPUs (AMD EPYC 9755).", "RPBE single points on 2 structures in the DFT code, with a search for lower electronic states (66 atoms): 1,090 s on 16 vCPUs (AMD EPYC 9755)."]}